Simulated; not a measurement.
{"formula": "Ba3GaN3", "space_group": "P6_3/m", "property": "large polarons", "method": {"name": "r²SCAN, by Fröhlich's model and Feynman's solution of it, from the band masses, the Born charges and the vibrations at Γ", "program": "dft", "known_error": "In our tests on six simple semiconductors and halides, the electrons' coupling lay within 20% of the value that follows from measurements in five (listed by Devreese, arXiv:cond-mat/0004497) and was half of it in CuCl (whose measured phonon we took from memory), and holes, edges of d or f bands and compounds of Pb, Bi or Po weren't tested."}, "notes": ["Masses are in electron masses, at the polar phonons' energy from each band edge, and α is the Fröhlich coupling. The model leaves out short-range forces, which can trap a carrier whatever its α.", "Here k is in the reciprocal vectors of the cell that is given."], "caution": "Some of these results are doubtful; see the notes after them.", "structure": {"cell": {"a": 8.013, "c": 5.764}, "sites": [["Ba", "6h", 0.3615, 0.0691, 0.25], ["Ga", "2c", "1/3", "2/3", 0.25], ["N", "6h", 0.1085, 0.6914, 0.25]], "relaxed_in": "r²SCAN", "starting_structure": "a calculated one from the Materials Project"}, "values": {"electron_frohlich_coupling": 0.991, "electron_polaron_binding_meV": 41, "electron_polaron_mass_m_e": 0.32, "hole_frohlich_coupling": null, "hole_polaron_binding_meV": null, "hole_polaron_mass_m_e": null, "mean_longitudinal_polar_phonon_meV": 41}, "ground_state": {"method": "r²SCAN", "program": "dft", "energy_above_hull_meV_per_atom": 0, "magnetic_order": "none"}, "notes_on_the_results": {"notes": ["ε∞ is 6.81 and ε₀ is 19.1, and 1/ε∞ − 1/ε₀, as a mean over directions, is 0.0966. The longitudinal polar modes that screen most lie between 23 and 72 meV. One mean stands for them only roughly.", "Electrons, at Γ: the conductivity mass is 0.27, and α uses ⟨√m⟩² = 0.28. Summed over the polar modes, α is 0.99, and with a mean phonon of 41 meV the length √(ħ/2mω) is 18.2 Å. The polaron is bound by 41.1 meV, and its mass is 0.32.", "Holes, at K: the conductivity mass is 1.3, and α uses ⟨√m⟩² = 2.2. Summed over the polar modes, α is 2.40, and with a mean phonon of 43 meV the length √(ħ/2mω) is 6.3 Å. The polaron is bound by 106 meV, and its mass is 3.9. With the band's anisotropy, the coupling is taken to add to the polaron's mass as α = 4.51 would in a round band. By direction and band, the masses run from about 0.43 to 10 or more, so one mass stands for them only roughly. None of these numbers for the holes counts as a value, since in r²SCAN another valley at a point near k = (0.49, 0.02, 0), or a flat stretch of the band, lies within 0.05 eV of their edge, and the model leaves that out.", "With so narrow a calculated gap, ε∞ and a light band's mass can be far off, and the polarons' values with them.", "The remaining notes are on the crystal's structure and ground state.", "At its size, the gap in r²SCAN is typically 20 to 40% too narrow, by our tests, and can be under half the real one."]}, "run_times": {"this_property": ["r²SCAN DFPT Γ-point phonons, permittivity and Born charges with their ground state (14 atoms, 175 k-points, further k-points of its own for the field's response): 2.0 min on 16 vCPUs (AMD EPYC).", "r²SCAN single point with band energies, 2 runs (14 atoms, 96 k-points): 9 s (bands at 49 k-points) and 13 s (bands at 71 k-points) on 16 vCPUs (AMD EPYC).", "r²SCAN single point with band energies, 3 runs (14 atoms, 96 k-points): from 12 s (bands at 1 k-point) to 15 s (bands at 14 k-points) on 4 vCPUs (AMD EPYC), summing to 42 s.", "Together these used 41 vCPU-minutes."]}}